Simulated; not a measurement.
{"formula": "Sc4SiSeS2", "space_group": "P2/m", "property": "band gap", "method": {"name": "HSE06, without phonons or spin–orbit coupling", "program": "dft", "known_error": "In our tests HSE06 closed several narrow gaps, of up to 0.3 eV, and an optical one of 0.75 eV. A zero can also be false where the real crystal has a lower symmetry."}, "notes": ["The calculation keeps the crystal's symmetry, so it could miss a gap that needs orbitals or charges to order, or atoms to pair."], "values": {"band_gap_eV": 0.0}, "structure": {"cell": {"a": 6.535, "b": 3.761, "c": 6.593, "beta": 109.24}, "sites": [["Sc", "2m", 0.2584, 0, 0.7672], ["Sc", "2n", 0.2501, 0.5, 0.2414], ["Si", "1a", 0, 0, 0], ["Se", "1f", 0, 0.5, 0.5], ["S", "1e", 0.5, 0.5, 0], ["S", "1g", 0.5, 0, 0.5]], "relaxed_in": "r²SCAN", "starting_structure": "a calculated one from the Alexandria database"}, "ground_state": {"method": "r²SCAN", "program": "dft", "energy_above_hull_meV_per_atom": 24, "band_gap_eV": 0.0, "magnetic_order": "none"}, "run_times": {"this_property": ["HSE06 single point with band energies (8 atoms, 96 k-points, bands at 3 k-points): 18 s on 16 vCPUs (AMD EPYC)."]}}